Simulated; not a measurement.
{"formula": "RbLiUBr5", "space_group": "C2/c", "property": "effective masses", "method": {"name": "r²SCAN+U without spin–orbit coupling or phonons, as the bare bands' conductivity masses, averaged over each edge's carriers at 300 K", "program": "The DFT code and BoltzTraP2 26.3.1"}, "notes": ["A carrier's mass is the harmonic mean over directions.", "The distance to the next band is the least at one k-point, among the states within 0.1 eV of the edge.", "A density-of-states mass is that of one band with both spins which would hold as many carriers.", "The moments are held in their order, which a real crystal may have lost at 300 K. Another order, even of nearly the same energy, can halve or double a heavy mass.", "Values are capped at 50 mₑ. A heavier mass is only rough, and the interpolation's noise can make it far too light.", "These masses can depend strongly on the U, and with the same U two codes differed by a quarter in one of our tests. Real carriers in such a crystal may hop as small polarons, which are left out.", "In reality an actinide's 5f bands are much changed by spin–orbit coupling and by correlation, which are left out, so the figures for any edge that is made of them are only a rough guide.", "Coordinates of k are in the reciprocal axes of the conventional cell.", "The remaining notes are on the crystal's structure and ground state.", "The ground state's moments on uranium are the spins alone, without the orbital moments that spin–orbit coupling brings. The real moments on uranium, and their order, may be quite different, or they may vanish.", "In our tests on UO₂, CeO₂ and CeF₃, the gap in r²SCAN+U was about 1 to 3 eV too narrow (against the measured gaps in Chen and Kaltsoyannis, J. Phys. Chem. C 126, 11426, 2022; Lukens et al., Chemical Science, 2023; and Itoh et al., Journal of Luminescence, 2009).", "With spin–orbit coupling a gap in r²SCAN+U is usually too narrow, so it needn't be nearer the real one than the gap without.", "r²SCAN+U can choose the wrong magnetic order, or give one to a crystal that really has none."], "caution": "Some of these results are doubtful; see the notes after them.", "structure": {"cell": {"a": 9.456, "b": 12.898, "c": 10.715, "beta": 112.47}, "sites": [["Rb", "4e", 0, 0.3568, 0.25], ["Li", "4e", 0, 0.69, 0.25], ["U", "4a", 0, 0, 0], ["Br", "4e", 0, 0.0914, 0.25], ["Br", "8f", 0.1178, 0.2016, 0.6181], ["Br", "8f", 0.1863, 0.4289, 0.9339]], "relaxed_in": "r²SCAN+U (U = 1 eV on uranium)", "starting_structure": "a calculated one from the Alexandria database"}, "values": {"electron_mass_mₑ": 4.3, "electron_masses_by_direction_mₑ": {"at 9° from c": 2.0, "at 9° from the normal to the bc plane": 6.3, "along b": 22}, "electron_density_of_states_mass_mₑ": 2.4, "effective_density_of_conduction_states_at_300_K_per_cm3": 9.4e+19, "conduction_bottom_at": "Γ", "distance_to_the_next_conduction_band_of_its_spin_eV": 0.0, "distance_to_the_conduction_bottom_of_the_other_spin_eV": 0.52, "hole_mass_mₑ": 23, "hole_masses_by_direction_mₑ": {"along c": 8.5, "along b": "over 50", "normal to the bc plane": "over 50"}, "hole_density_of_states_mass_mₑ": 9.5, "effective_density_of_valence_states_at_300_K_per_cm3": 7.4e+20, "valence_top_at": "zone-boundary point k = (0, 1, 0)", "distance_to_the_next_valence_band_of_its_spin_eV": 0.0, "distance_to_the_valence_top_of_the_other_spin_eV": 2.39}, "ground_state": {"method": "r²SCAN+U", "program": "dft", "energy_above_hull_meV_per_atom": 41, "magnetic_order": "ferromagnetic", "kind_of_order_is_decided_in_this_method": false}, "notes_on_the_results": {"notes": ["Holes, whose edge lies at the zone-boundary point k = (0, 1, 0): 8.51 mₑ along c, 140 along b and 160 normal to the bc plane, with a harmonic mean of 22.9. Their density-of-states mass, that of one band with both spins which would hold as many carriers as all their valleys do, is 9.53 mₑ. At the edge's own wavevector, the next band of its spin lies 0.05 eV lower. Among the states within 0.1 eV of the edge, that vertical distance falls to zero. The other spin's edge lies about 2.39 eV lower.", "The remaining notes are on the crystal's structure and ground state.", "The magnetic order is undecided, since the lowest states are too close to rank with confidence."], "on_the_method": {"known_error": "We have no test on magnets or on bands as narrow as its electrons' and holes', whose masses depend strongly on the functional and the U, and whose real carriers often hop as small polarons."}}, "run_times": {"this_property": ["r²SCAN+U single point with band energies, 5 runs (16 atoms, 96 k-points, spin-polarised): from 1.8 min (bands at 33 k-points) to 7.7 min (bands at 320 k-points) on 16 vCPUs (Intel Xeon), summing to 19 min.", "BoltzTraP2, band interpolation and Boltzmann transport (16 atoms, 16 bands, 441 irreducible k-points): 6 s on 4 vCPUs (AMD EPYC).", "Together these used 5.0 vCPU-hours."]}}